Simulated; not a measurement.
{"formula": "Ta3V4Sn", "space_group": "P4/mmm", "property": "Mössbauer parameters", "of": {"nucleus": "119Sn"}, "method": {"name": "r²SCAN", "program": "dft", "known_error": "In our tests its isomer shifts missed 27 measured ones by 0.12 mm/s on average, and its splittings were typically a quarter off, and too large for tin(II)."}, "notes": ["The parameters are for atoms at rest. Velocities are for the γ ray of 23.87 keV. The splitting has the sign of eQVzz, for the excited level's tabulated quadrupole moment Q of −132 mb (Stone, IAEA, INDC(NDS)-0833, 2021).", "The hyperfine field rests on the calculated magnetic order, leaves out its orbital and dipolar parts, and isn't given as a value. At Sb in Pd₂MnSb it was 15% too large (Phys. Rev. C 13, OSTI 7362589).", "The isomer shift is against CaSnO₃ or SnO₂, from the density at the nucleus by a straight line that is fitted to the measured shifts of 27 sites. How well it ranks similar crystals hasn't been tested.", "Spin–orbit coupling is left out, which can move the gradients at and beside Ta and Sn. In our tests it moved some heavy elements' by next to nothing, and Bi's in Bi₂Se₃ by over half.", "The gradients are those of the magnetic state, whose order, uneven filling of the orbitals or slight distortion can give a site a gradient or an asymmetry that the structure's symmetry forbids.", "The remaining notes are on the crystal's structure and ground state.", "r²SCAN can give a metal moments that are too large, or that the real one lacks, and can choose the wrong order."], "structure": {"cell": {"a": 4.517, "c": 6.37}, "sites": [["Ta", "1a", 0, 0, 0], ["Ta", "1b", 0, 0, 0.5], ["Ta", "1c", 0.5, 0.5, 0], ["V", "4i", 0, 0.5, 0.2381], ["Sn", "1d", 0.5, 0.5, 0.5]], "relaxed_in": "r²SCAN", "starting_structure": "a calculated one from the Alexandria database"}, "values": {"sites": {"Sn": {"isomer_shift_mm_per_s": 1.32, "quadrupole_splitting_mm_per_s": -0.16, "Vzz_1e21_V_per_m2": 1.98, "asymmetry": 0, "Vzz_axis": "along c", "contact_hyperfine_field_T": null}}}, "ground_state": {"method": "r²SCAN", "program": "dft", "energy_above_hull_meV_per_atom": 55, "magnetic_order": "antiferromagnetic"}, "notes_on_the_results": {"notes": ["At Sn the calculation gives a contact hyperfine field of zero.", "By Löwdin's projections, Sn's valence shell holds 1.30 s and 3.29 p electrons, of which the p orbital along the axis of Vzz holds 1.06 electrons, and the two across it 1.12 each on average. These counts move charge from anions to cations, so they compare only between sites with like neighbours, and to about 0.03 electron. In our tests an imbalance of under 0.2 electron followed the gradient poorly. In a few test crystals an s electron was worth about +3.6 mm/s of shift, and a p electron −0.4."]}, "run_times": {"this_property": ["r²SCAN single point with electric field gradients, 2 runs (16 atoms, spin-polarised): 18 s (384 k-points) and 34 s (726 k-points) on 16 vCPUs (AMD EPYC).", "r²SCAN single point (16 atoms, 384 k-points, spin-polarised): 19 s on 16 vCPUs (AMD EPYC).", "Together these used 19 vCPU-minutes."]}}